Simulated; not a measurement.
{"formula": "Tl2SrNpS4", "space_group": "P2/m", "property": "relaxed structure and formation energy", "method": {"name": "r²SCAN+rVV10", "program": "dft", "known_error": "On compounds of Pa to Cm in our tests, with or without rVV10, it missed over 50 measured formation enthalpies by 0.07 to 0.08 eV per atom and 147 volumes by 2.2% on average."}, "notes": ["A learned potential took the relaxation's first steps, and DFT finished it. No distortion of lower symmetry was looked for, except any that an order of spins or orbitals brings, so the crystal may be unstable against one.", "The values with spin–orbit coupling rest on a further run, with no atom moved and the spins started along c. All the others leave it out. With Pa to Cm we haven't tested the coupling's effect on the formation energy against measurement, and it can differ much between functionals and between programs.", "The hull is built from a list of measured and predicted phases of these elements, in the same method. Most of those were relaxed by a learned potential and then loosely by DFT, which in a few left the potential's cell as it was.", "In our tests the cohesive energies of Th to Cm missed by up to 1 eV per atom.", "Without spin–orbit coupling, which lowers free atoms of Tl, Pb, Bi and Po, the cohesive energy is too high.", "A label such as Tl1 counts that element's sites, in the structure's order.", "Our list of phases has no other structure of this formula, so none was compared.", "A partly filled 5f shell has several states in r²SCAN, and a calculation can end in one that is up to 0.1 eV per atom above the lowest, with another gap and another ranking of the magnetic orders.", "The moments on neptunium are the spins alone, without the orbital moment, which opposes the spin and is usually as large or larger. The real moments on neptunium, and their order, may be quite different, or they may vanish.", "Neptunium has no stable isotope, so this crystal is radioactive.", "r²SCAN+rVV10 can choose the wrong magnetic order, or give one to a crystal that really has none."], "structure": {"cell": {"a": 7.21, "b": 4.143, "c": 7.751, "beta": 107.84}, "sites": [["Tl", "1a", 0, 0, 0], ["Tl", "1e", 0.5, 0.5, 0], ["Sr", "1f", 0, 0.5, 0.5], ["Np", "1g", 0.5, 0, 0.5], ["S", "2m", 0.2654, 0, 0.7061], ["S", "2n", 0.2863, 0.5, 0.2972]], "relaxed_in": "r²SCAN+rVV10", "before_relaxation": {"source": "a calculated one from the Alexandria database", "space_group": "P2/m", "cell": {"a": 7.276, "b": 4.17, "c": 7.812, "beta": 107.93}, "sites": [["Tl", "1a", 0, 0, 0], ["Tl", "1e", 0.5, 0.5, 0], ["Sr", "1f", 0, 0.5, 0.5], ["Np", "1g", 0.5, 0, 0.5], ["S", "2m", 0.2668, 0, 0.7037], ["S", "2n", 0.291, 0.5, 0.302]]}}, "values": {"formation_energy_eV_per_atom": -1.482, "energy_above_hull_meV_per_atom": 34, "cohesive_energy_eV_per_atom": 4.47, "band_gap_eV": 0.68, "gap_is_direct": false, "least_direct_gap_eV": 1.03, "density_g_per_cm3": 6.49, "volume_Å3_per_atom": 27.55, "magnetic_order": "antiferromagnetic", "kind_of_order_is_decided_in_this_method": true, "net_moment_μB_per_formula_unit": 0.0, "formation_energy_with_spin_orbit_eV_per_atom": -1.438, "band_gap_with_spin_orbit_eV": 0.59, "dimensions_of_bonding": 3, "is_polar": false, "nearest_neighbours_Å": {"Np–S": 2.66, "Sr–S": 2.94, "Tl–S": 3.14}, "neighbours": {"Tl1": "6 S (4 at 3.31 and 2 at 3.39 Å) [TlS₆ octahedron, angles 78 to 102°]", "Tl2": "6 S (2 at 3.14 and 4 at 3.16 Å) [TlS₆ octahedron, angles 75 to 105°]", "Sr": "6 S (4 at 2.94 and 2 at 2.95 Å) [SrS₆ octahedron, angles 81 to 99°]", "Np": "6 S (2 at 2.66 and 4 at 2.77 Å) [NpS₆ octahedron, angles 83 to 97°]", "S1": "1 Np at 2.66 Å, 2 Sr at 2.94 Å and 3 Tl (2 at 3.16 and 1 at 3.39 Å)", "S2": "2 Np at 2.77 Å, 1 Sr at 2.95 Å and 3 Tl (1 at 3.14 and 2 at 3.31 Å)"}, "lowest_mixture_of_other_formulas": [{"formula": "Tl4NpS4", "space_group": "C2/m", "share_of_atoms": 0.562, "formation_energy_eV_per_atom": -0.96, "structure_is_from": "Alexandria"}, {"formula": "SrNp2S5", "space_group": "P2_1/c", "share_of_atoms": 0.25, "formation_energy_eV_per_atom": -2.039, "structure_is_by_analogy": true}, {"formula": "SrS", "space_group": "Fm-3m", "share_of_atoms": 0.188, "formation_energy_eV_per_atom": -2.489, "structure_is_from": "the Materials Project"}], "energy_above_that_mixture_meV_per_atom": 34}, "notes_on_the_results": {"notes": ["Through its 6 S, Tl1 shares edges with 6 Tl, 4 Sr and 2 Np, and corners with 6 Np. Through its 6 S, Tl2 shares edges with 6 Tl, 2 Sr and 4 Np, and corners with 6 Sr. Through its 6 S, Sr shares edges with 6 Tl, 2 Sr and 4 Np, and corners with 6 Tl. Through its 6 S, Np shares edges with 6 Tl, 4 Sr and 2 Np, and corners with 6 Tl.", "The formation energy is relative to hcp Tl, fcc Sr (ferromagnetic in r²SCAN+rVV10, unlike the real metal; the moments lower that metal by about 8 meV per Sr atom), α-Np and orthorhombic S₈.", "Its gap is called direct or indirect in the zone of the magnetic cell, which is twice as large as the crystal's primitive cell and folds its bands. r²SCAN puts the filled 5f levels of neptunium too high and the empty ones too low, so the real gap may be much wider than r²SCAN's.", "Spin–orbit coupling changes the gap by at most a third, and on average narrows the direct gaps by under a third of the least one, so the bands are taken not to be inverted by it."]}, "run_times": {"relaxation_and_ground_state": ["The learned potential PET-OMat, first guess at the structure, which DFT may not use (8 atoms): 7 s on 4 vCPUs (AMD EPYC).", "r²SCAN+rVV10 single point, 7 runs (8 atoms): from 13 s (54 k-points, light settings) to 2.1 min (48 k-points, spin-polarised) on 4 vCPUs, summing to 7.6 min.", "r²SCAN+rVV10 single point, 8 runs (spin-polarised): from 23 s (16 atoms, 30 k-points, light settings) to 75 s (8 atoms, 256 k-points) on 16 vCPUs (Intel Xeon), summing to 5.3 min.", "r²SCAN+rVV10 relaxation, 4 runs (spin-polarised): from 85 s (8 atoms, 168 k-points, 2 steps) to 2.9 min (16 atoms, 100 k-points, 2 steps) on 16 vCPUs (Intel Xeon), summing to 8.0 min.", "r²SCAN+rVV10 single point with band energies, 4 runs (16 atoms, spin-polarised): from 2.9 min (100 k-points, bands at 113 k-points) to 5.6 min (30 k-points, bands at 12 k-points) on 16 vCPUs (Intel Xeon), summing to 15 min.", "r²SCAN+rVV10+SOC single point with band energies, 2 runs (16 atoms, 30 k-points): 3.3 min (bands at 12 k-points) and 30 min (with a search for the band edges over many further k-points) on 16 vCPUs.", "Together these used 17 vCPU-hours."]}}